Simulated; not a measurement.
{"formula": "In2PoSe2", "space_group": "I4_1md", "property": "orbital make-up of the electronic states", "method": {"name": "r²SCAN+rVV10, with Löwdin's projections of the states", "program": "our DFT code", "known_error": "In our tests on 61 crystals, our DFT code and VASP agreed within 0.05 eV on a centre and 1 point on a share nine times in ten, but another choice of orbitals often changes a share by 10 to 60% of itself, and typically moves a centre by 0.1 eV, or by 0.3 for an early metal's d and 0.7 for a metal's p."}, "notes": ["Our DFT code projects the states on free atoms' orbitals, made orthogonal by Löwdin's method, and our own script averages over energy, so counts and shares are approximate.", "A shell's centre is the mean energy of the middle 80% of its filled states, over all its element's atoms, and its marks are the means around their 10% and 90% points. Its count includes its share of the bonds, so a formally empty shell has one too.", "Energies are from the valence-band top, and states are counted down to −17 eV. A shell may have gaps between its marks, so its centre is a mean and needn't be a level. Weight in a distant band can pull a mark far out, and the centre too.", "The shares of the highest filled and the lowest empty state are means over any states that are degenerate with them. Those within 0.3 eV can differ, since a flatter band nearby can outweigh that state.", "The rest of the states lies in shells that aren't named, such as most elements' outer s, or in no orbital, as between the atoms.", "These states are calculated without spin–orbit coupling, which would split In 5p, Po 6p and Se 4p.", "The remaining notes are on the crystal's structure and ground state.", "Nearly all the compounds of Po from which the hull is built are copies of like elements' compounds, so a missing competing phase is likelier than usual.", "Without spin–orbit coupling, the gap in r²SCAN+rVV10 of a compound of Pb, Bi or Po can be far wider than the real one, as it is in PbTe and Bi₂Te₃.", "With spin–orbit coupling a gap in r²SCAN+rVV10 is usually too narrow, so it needn't be nearer the real one than the gap without."], "structure": {"cell": {"a": 7.775, "c": 11.278}, "sites": [["In", "8b", 0, 0.2285, 0], ["Po", "4a", 0, 0, 0.5835], ["Se", "8b", 0, 0.2477, 0.2299]], "relaxed_in": "r²SCAN+rVV10", "starting_structure": "a guess, made by putting other elements into another crystal's structure, with its cell estimated from like compounds, by learned potentials and a fit to DFT's volumes"}, "values": {"filled_shells": {"In 5s": {"electrons_per_atom": 1.1, "centre_eV": -5.56, "lower_mark_eV": -11.1, "upper_mark_eV": -3.4}, "In 5p": {"electrons_per_atom": 1.6, "centre_eV": null, "lower_mark_eV": null, "upper_mark_eV": -1.3}, "Po 6p": {"electrons_per_atom": 4.2, "centre_eV": -1.31, "lower_mark_eV": -3.8, "upper_mark_eV": -0.2}, "Se 4p": {"electrons_per_atom": 4.5, "centre_eV": -2.42, "lower_mark_eV": -5.2, "upper_mark_eV": -1.0}}, "shares_within_0.3_eV_of_the_valence_band_top_percent": {"Po 6p": 75, "Se 4p": 19, "In 5p": 3, "In 5s": 1, "the rest": 2}, "shares_within_0.3_eV_of_the_conduction_band_bottom_percent": {"In 5s": 38, "Po 6p": 29, "Se 4p": 19, "In 5p": 2, "the rest": 12}, "shares_of_the_highest_filled_state_percent": {"Po 6p": 59, "Se 4p": 37, "In 5p": 3, "the rest": 2}, "shares_of_the_lowest_empty_state_percent": {"In 5s": 41, "Po 6p": 29, "Se 4p": 17, "the rest": 13}}, "ground_state": {"method": "r²SCAN+rVV10", "program": "our DFT code", "energy_above_hull_meV_per_atom": 1, "magnetic_order": "none"}, "notes_on_the_results": {"notes": ["Part of In 5p lies far down, among the s bands, which pull its lower mark down to −12.6 eV, and can pull its centre too, which comes out at −4.68 eV, so neither is given as a value."]}, "run_times": {"this_property": ["Our DFT code, r²SCAN+rVV10 single point with density of states (10 atoms, 5×5×5 k-mesh, 10×10×10 k-mesh for the density of states): 50 s on 16 vCPUs (Intel Xeon)."]}}